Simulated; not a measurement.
{"formula": "BaMnCoAs2", "space_group": "I-4m2", "property": "orbital make-up of the electronic states", "method": {"name": "r²SCAN, with Löwdin's projections of the states", "program": "our DFT code", "known_error": "In our tests on 61 crystals, our DFT code and VASP agreed within 0.05 eV on a centre and 1 point on a share nine times in ten, but another choice of orbitals often changes a share by 10 to 60% of itself, and typically moves a centre by 0.1 eV, or by 0.3 for an early metal's d and 0.7 for a metal's p."}, "notes": ["Our DFT code projects the states on free atoms' orbitals, made orthogonal by Löwdin's method, and our own script averages over energy, so counts and shares are approximate.", "A shell's centre is the mean energy of the middle 80% of its filled states, over all its element's atoms, and its marks are the means around their 10% and 90% points. Its count includes its share of the bonds, so a formally empty shell has one too.", "Energies are from the Fermi level, and states are counted down to −12 eV, or −17 for Ba 5p, As 4s and As 4p. A shell may have gaps between its marks, so its centre is a mean and needn't be a level. Weight in a distant band can pull a mark far out, and the centre too.", "Densities of states are of both spins, and are converged to about 5%, except beside narrow peaks and in dips. Those at the Fermi level are averaged over about 0.1 eV, so beside a steep edge they take in its tail.", "The rest of the states lies in shells that aren't named, such as most elements' outer s, or in no orbital, as between the atoms. Most metals' empty p shells aren't projected on, so their neighbours' counts and shares take in part of that weight.", "The empty d shell of Ba is projected on for the shares, and not for the counts.", "The d shell of Ba is wide enough to take in part of the neighbours' states, so its weight at the Fermi level can be too high.", "These states are calculated without spin–orbit coupling, which would split Ba 5p.", "The remaining notes are on the crystal's structure and ground state.", "r²SCAN puts the magnetic metals Cr, Fe and Co too low in energy beside many of their compounds, so one that has been made can seem unstable, most of all where that element is among its competing phases.", "r²SCAN can give a metal moments that are too large, or that the real one lacks, and can choose the wrong order."], "caution": "The crystal's structure or ground state is in some doubt; see the notes after the results.", "structure": {"cell": {"a": 4.069, "c": 13.275}, "sites": [["Ba", "2a", 0, 0, 0], ["Mn", "2c", 0, 0.5, 0.25], ["Co", "2d", 0, 0.5, 0.75], ["As", "4e", 0, 0, 0.3559]], "relaxed_in": "r²SCAN", "starting_structure": "a calculated one from the Open Quantum Materials Database"}, "values": {"filled_shells": {"Ba 5p": {"electrons_per_atom": 6.0, "centre_eV": -13.99, "lower_mark_eV": -14.4, "upper_mark_eV": -13.2}, "Mn 3d": {"electrons_per_atom": 5.6, "centre_eV": -2.96, "lower_mark_eV": -4.4, "upper_mark_eV": -1.0}, "Co 3d": {"electrons_per_atom": 7.7, "centre_eV": -2.47, "lower_mark_eV": -4.2, "upper_mark_eV": -0.7}, "As 4s": {"electrons_per_atom": 1.7, "centre_eV": -11.09, "lower_mark_eV": -11.9, "upper_mark_eV": -8.0}, "As 4p": {"electrons_per_atom": 4.4, "centre_eV": -3.06, "lower_mark_eV": -4.9, "upper_mark_eV": -0.9}}, "states_at_the_fermi_level_per_eV_per_atom": 0.14, "mean_states_per_eV_per_atom_in_ranges_from_the_fermi_level": {"−1.5 to 0 eV": 0.71, "−0.3 to 0 eV": 0.44, "0 to 0.3 eV": 0.083, "0 to 1.5 eV": 0.53}, "shares_at_the_fermi_level_percent": {"Co 3d": 35, "As 4p": 35, "Mn 3d": 16, "Ba 5d": 7, "As 4s": 1, "the rest": 5}, "states_at_the_fermi_level_per_eV_per_atom_of_its_element": {"Ba 5d": 0.049, "Mn 3d": 0.11, "Co 3d": 0.24, "As 4s": 0.004, "As 4p": 0.12}}, "ground_state": {"method": "r²SCAN", "program": "our DFT code", "energy_above_hull_meV_per_atom": 41, "magnetic_order": "antiferromagnetic"}, "notes_on_the_results": {"notes": ["Within 1.5 eV of the Fermi level the density of states, per eV and atom and averaged over about 0.1 eV, is highest (1.01) at +1.45 eV. Within 1.5 eV of the Fermi level it is lowest (0.074) at +0.15 eV.", "The remaining notes are on the crystal's structure and ground state.", "In its magnetic order, a distortion strains the crystal by up to 1.0% and shifts atoms by up to 0.08 Å, which is averaged out in the structure that is given."]}, "run_times": {"this_property": ["Our DFT code, r²SCAN single point with density of states, 2 runs (20 atoms, 147 k-points, 1,014-point k-mesh for the density of states, spin-polarised): 5.3 to 5.4 min each on 16 vCPUs (AMD EPYC).", "Of these, the runs added for the analysis of the shells (methods run: r²SCAN) used 86 vCPU-minutes.", "Of these, the runs added for the analysis of the Fermi level (methods run: r²SCAN) used 85 vCPU-minutes.", "A calculation may also rest on runs that weren't added for it."]}}